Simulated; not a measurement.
{"step": "CH3C(CH2)OH* → CH3C(CH)OH* + H*", "face": "η₂-CuAl(001)", "about": "Part of a network of reactions for the thermal atomic layer deposition of CuAl on itself. The slab was cut from the crystal at rev-vdW-DF2's lattice (a = 12.064, b = 4.085, c = 6.914 Å), and is 11.3 Å thick, with its lowest 70% of atoms held and Al and Cu outermost. That cell is monoclinic, with β = 124.9°. In rev-vdW-DF2 it had the lowest surface energy of 43 endings of 6 low-index faces that aren't polar, each in its smallest cell, at chemical potentials midway between those of the film's equilibria with its two neighbouring solids. In rev-vdW-DF2's tests of this slab with Cl, CO and an adatom, a finer k-mesh than the energies' moved an energy of adsorption by up to 0.02 eV (1.6%), a wider cell (where the site was the same) by 0.01 eV (1.1%), and more held layers by 0.05 eV (3.6%), where the percentages are of those energies' mean size. The film is taken to be this form of the crystal, though it may grow in another, or be amorphous.", "method": "Plane-wave PAW DFT in our DFT code. rev-vdW-DF2 made the structures and vibrations, from starts that learned potentials proposed, and r²SCAN+rVV10, optB88-vdW and RPBE are single points on those structures. optB88-vdW is close kin to rev-vdW-DF2, so their agreement shows little, and RPBE has no dispersion, so it binds large fragments too weakly. A star marks what is adsorbed. Each fragment is alone in its cell on a clean face, where a film that grows is crowded and rough. Energies are electronic, with no zero-point energy unless they say so. The slab is Al60Cu55, with its lowest 80 atoms held, in a cell of 1.23 nm² by 30 Å, with a dipole correction. Its k-mesh is 2×2 shifted for structures and 3×3 shifted for energies, which are extrapolated from a Gaussian smearing of 0.2 eV. Each energy had a search for lower electronic states. rev-vdW-DF2's also tested for a magnet, and the other methods have spin only where it found one. Wavenumbers are with the slab held still, so by the reduced mass the stretch of a bond to one of its atoms is too low, by up to about half where that atom is much the lighter. Reactants and products are each at their lowest found, and apart, from runs that aren't among those timed here. Free molecules and solids were relaxed in rev-vdW-DF2 too, in cells and meshes of their own, and each method has one cutoff for them and the slab. Atoms count as bonded within 1.22 times the sum of their covalent radii plus 0.1 Å, and hollows of different stacking aren't told apart.", "search": "The learned potential PET-MAD began 18 scans and 40 guesses with the bonds half made, and refined the lowest, which it also tried at 24 other places. Another learned potential climbed from 32 copies of the lowest tops. DFT tried 2 of the lowest paths, and a lower one may exist. Moves between sites and conformers are taken to be faster than the step. One calculator jumped between all these structures, which is the likely cause of any warning on its trajectory's energy.", "known_errors": ["Against 15 barriers of small molecules on Ru, Rh, Ir and NiAl, derived from measurements (three are those of functionals that match molecular beams, one of them RPBE), the mean absolute error was 0.41 eV (46% of the mean size) in rev-vdW-DF2, 0.50 (55%) in r²SCAN+rVV10, 0.35 (39%) in optB88-vdW and 0.16 (18%) in RPBE. On average rev-vdW-DF2 put the 7 from the gas 0.56 eV (77%) too low, the 5 splittings on the surface 0.29 eV (31%) too low and the 3 recombinations 0.28 eV (22%) too high. In rev-vdW-DF2, 29 differences between them of over 0.2 eV (0.87 on average) were 58% off, and 86% had the right sign. So rev-vdW-DF2 missed our pass mark (0.2 eV and 25%, with differences under 50% off and 85% right in sign). RPBE met it. Trends between faces are barely tested. No measured case had a halogen, a precursor or a large ligand, or was on Mo or a silicide.", "A random 162 steps were searched again on PET-MAD alone, about three times as hard and from another seed. In rev-vdW-DF2 its top was over 0.1 eV lower (about 14% of a typical barrier) in 24, and that much higher in 11. Only 10 of the lower ones were converged saddles that lead to the products, and those were at most 0.5 eV lower.", "As a test of the program alone, VASP made r²SCAN+rVV10 single points on the same structures for 1099 steps of smaller fragments without spin. Its barriers differed from our DFT code's by a mean 0.004 eV (0.6% of their mean size), and by at most 0.03."], "outcome": "The top is a saddle that was converged on DFT's forces, with a negative curvature along its mode. DFT relaxations from its two sides gave the structures before and after it. Those could stop at 0.05 eV/Å, so either may be a shelf and no true minimum.", "top_above_the_reactants_eV": {"rev-vdW-DF2": 1.54, "r²SCAN+rVV10": 1.66, "optB88-vdW": 1.58, "RPBE": 1.4, "range": "0.26 eV, 17% of their mean size (0.12 eV without RPBE)"}, "top_above_the_free_molecule_eV": {"rev-vdW-DF2": -0.17, "r²SCAN+rVV10": -0.13, "optB88-vdW": -0.28, "RPBE": 0.64, "range": "0.92 eV, 302% of their mean size (0.15 eV without RPBE)", "signs": "differ, but only by RPBE's"}, "reaction_energy_eV": {"rev-vdW-DF2": 0.57, "r²SCAN+rVV10": 0.61, "optB88-vdW": 0.54, "RPBE": 0.47, "range": "0.14 eV, 26% of their mean size (0.07 eV without RPBE)", "signs": "agree"}, "rates": {"about": "By transition-state theory, at kT/h over the highest in free energy of the top and the two sides, with no tunnelling, diffusion or count of equivalent paths. Where two fragments meet, a constant is per site, and is to be multiplied by both coverages. The adsorbate's atoms vibrate harmonically on a rigid slab, with imaginary modes and those under 50 cm⁻¹ raised to that, which understates the entropy of what is loosely bound.", "°C": [200, 300, 400], "forward": {"rev-vdW-DF2_zero_point_change_to_the_top_eV": -0.17, "rev-vdW-DF2_prefactor_over_the_top_at_300_°C_per_s": "5.4e+13", "log10_rate_constant_per_s": {"rev-vdW-DF2": [-0.9, 1.7, 3.6], "r²SCAN+rVV10": [-2.2, 0.6, 2.7], "optB88-vdW": [-1.4, 1.3, 3.2], "RPBE": [0.6, 2.9, 4.6], "range": [2.8, 2.3, 1.9], "range_without_RPBE": [1.3, 1.1, 0.9]}}, "backward": {"rev-vdW-DF2_zero_point_change_to_the_top_eV": -0.06, "rev-vdW-DF2_prefactor_over_the_top_at_300_°C_per_s": "9.8e+12", "log10_rate_constant_per_s": {"rev-vdW-DF2": [3.3, 5.0, 6.3], "r²SCAN+rVV10": [2.4, 4.3, 5.6], "optB88-vdW": [2.5, 4.4, 5.7], "RPBE": [3.7, 5.4, 6.5], "range": [1.3, 1.1, 0.9], "range_without_RPBE": [0.9, 0.7, 0.7]}}, "from_the_gas": {"about": "Of an ideal gas that is trapped at every collision, and then either leaves or takes this step, on 15 sites a nm².", "collisions_per_site_and_s_at_10_Pa": [11000.0, 9600.0, 8900.0], "log10_chance_per_collision": {"rev-vdW-DF2": [-1.3, -1.7, -2.0], "r²SCAN+rVV10": [-1.7, -2.1, -2.3], "optB88-vdW": [-0.4, -0.8, -1.2], "RPBE": [-9.8, -8.8, -8.0], "range": [9.4, 8.0, 6.8], "range_without_RPBE": [1.3, 1.3, 1.1]}}}, "in_rev-vdW-DF2": {"apart": {"CH3C(CH2)OH*": "C to 1 Al (×2); O to 1 Al", "CH3C(CH)OH*": "C to 1 Al; O to 1 Al", "H*": "H to 1 Al"}, "along_the_path": {"before": {"eV_against_the_top_on_the_structures_mesh": -0.61, "parting_C1–H2_Å": 1.09, "bonded": "O to 1 Al"}, "top": {"eV_against_the_top_on_the_structures_mesh": 0.0, "parting_C1–H2_Å": 1.42, "bonded": "C to 1 Al; H to 1 Al; O to 1 Al"}, "after": {"eV_against_the_top_on_the_structures_mesh": -0.8, "parting_C1–H2_Å": 2.97, "bonded": "C to 1 Al; H to 1 Al; O to 1 Al"}}, "at_the_top": {"bonds_to_the_slab_Å": {"C1–Al(s)": [2.05], "H2–Al(s)": [1.87], "O9–Al(s)": [1.98]}, "own_bonds_Å": {"C1–C4": 1.37, "C4–C5": 1.49, "C4–O9": 1.44}, "bader_charge_e": -1.12, "bader_charges_e": {"C1": -0.54, "C4": 0.3, "C5": 0.04, "O9": -1.24}, "work_function_eV": {"clean": 4.09, "with_it": 3.49}, "largest_move_of_a_slab_atom_Å": 0.45, "wavenumbers_cm-1": "913i 64 107 126 181 215 234 287 312 440 502 569 691 768 883 970 994 1018 1109 1182 1203 1360 1418 1421 1529 2876 2917 2987 3040 3542", "structure_Å": "C1 0.00 0.00 2.01; H2 0.33 -1.30 1.55; H3 0.84 0.16 2.70; C4 -1.19 0.07 2.69; C5 -1.45 0.08 4.15; H6 -1.83 -0.90 4.51; H7 -2.21 0.84 4.43; H8 -0.53 0.32 4.69; O9 -2.41 -0.13 1.94; H10 -3.19 0.16 2.46; Al(s) 0.33 0.85 0.18; Al(s) 0.60 -2.61 0.24; Al(s) -2.85 -0.64 0.08"}}, "notes": ["No barrier was sought between the gas and its adsorbed state."], "run_times": ["a search for a fragment's poses with the learned potential PET-MAD (125 atoms): 916 s on 16 vCPUs (AMD EPYC).", "a search for a step's saddles with the learned potential PET-MAD (125 atoms): 2,720 s on 16 vCPUs (AMD EPYC).", "rev-vdW-DF2 search for a saddle and its ends in our DFT code, with the learned potential PET-MAD choosing the steps (125 atoms): 1,324 s on 16 vCPUs (Intel Xeon).", "rev-vdW-DF2 relaxation of a slab in our DFT code (115 atoms): 109 s on 16 vCPUs (Intel Xeon).", "rev-vdW-DF2 single point on a slab in our DFT code, with a search for lower electronic states, 3 runs (115 to 125 atoms): 36 to 1,067 s each on 16 vCPUs (AMD EPYC, Intel Xeon).", "r²SCAN+rVV10 single point on a slab in our DFT code, with a search for lower electronic states, 2 runs (115 to 125 atoms): 228 to 332 s each on 16 vCPUs (AMD EPYC).", "optB88-vdW single point on a slab in our DFT code, with a search for lower electronic states, 2 runs (115 to 125 atoms): 90 to 135 s each on 16 vCPUs (AMD EPYC, Intel Xeon).", "RPBE single point on a slab in our DFT code, with a search for lower electronic states, 2 runs (115 to 125 atoms): 85 to 102 s each on 16 vCPUs (AMD EPYC, Intel Xeon).", "searches for saddles and their ends with a learned potential, and not DFT (125 atoms): 20 s on one shared H100.", "rev-vdW-DF2 force constants of an adsorbate by finite differences in our DFT code, 2 runs (125 atoms): 984 to 1,031 s each on 16 vCPUs (Intel Xeon)."]}